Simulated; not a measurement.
{"formula": "SrZr6O2F22", "space_group": "P6_3mc", "property": "point defect", "of": {"defect": "interstitial H"}, "method": {"name": "HSE06 supercell at one k-point, with the atoms held where r²SCAN left them after a search in PBEsol, and corrected for its size", "program": "VASP 6.6.1, with our DFT code for the band gap and the permittivities, and pydefect 0.10.1 for the correction", "known_error": "Hydrogen's levels were 0.09 eV from measured ones on average in eight semiconductors, though in wide gaps it came out deep where a shallow state is also seen."}, "notes": ["Charges from +1 to −1 were calculated, in a supercell of 186 atoms whose images lie 13.0 Å apart. There, at one mean-value k-point, away from Γ, VASP relaxed twelve defect structures with PBEsol, and then, with r²SCAN, the best at each charge that the defect held. A relaxation stops, often at its first step in the second functional, once it is predicted to gain under 4 meV more in the first or 8 meV in the second, and that gain is counted. One that runs out of steps may have up to 50 meV left. The size correction (after Kumagai and Oba) uses a static permittivity of 11 to 32 by axis.", "Only its likeliest places were calculated, so a lower one may have been missed. Only the nearest neighbours are listed, so longer bonds may be left out.", "The remaining notes are on the crystal's structure and ground state.", "The gap of a halide in r²SCAN is typically 25 to 35% too narrow, by our tests."], "caution": "Some of these results are doubtful; see the notes after them.", "values": {"host_band_gap_eV": 6.78, "stable_charges": null, "transition_levels": [{"charges": "+1/-1", "above_valence_band_eV": null, "below_conduction_band_eV": null}]}, "structure": {"cell": {"a": 7.51, "c": 15.03}, "sites": [["Sr", "2b", "1/3", "2/3", 0.0069], ["Zr", "6c", 0.1731, 0.8269, 0.3751], ["Zr", "6c", 0.1791, 0.8209, 0.652], ["O", "2b", "1/3", "2/3", 0.3535], ["O", "2b", "1/3", "2/3", 0.6772], ["F", "2a", 0, 0, 0.3074], ["F", "6c", 0.1135, 0.8865, 0.118], ["F", "6c", 0.1244, 0.8756, 0.9275], ["F", "6c", 0.1971, 0.8029, 0.5148], ["F", "6c", 0.4918, 0.5082, 0.1143], ["F", "6c", 0.493, 0.507, 0.9114], ["F", "12d", 0.0019, 0.331, 0.7635]], "relaxed_in": "r²SCAN", "starting_structure": "a guess, made by putting other elements into another crystal's structure, and relaxing or resizing it with learned potentials"}, "ground_state": {"method": "r²SCAN", "program": "our DFT code", "energy_above_hull_meV_per_atom": 0, "magnetic_order": "none"}, "notes_on_the_results": {"notes": ["The perfect crystal gains by a distortion that a defect or a carrier set off in another calculation, so it is probably unstable at 0 K, and these numbers are for the undistorted form.", "VASP then ran HSE06 on four of the defect's structures and on the perfect cell, with the atoms held. Those are the states that were stable in r²SCAN or might become so, and the hybrid hasn't tested any other charge. The valence-band top is the perfect cell's highest level, moved by r²SCAN's step from its k-point to the true top, and the gap of 6.8 eV is HSE06's by our DFT code.", "As the Fermi level rises through the gap, the defect's charge seems to go from +1 to −1. (+1/−1) isn't settled: at a charge of 0, the study in r²SCAN, with self-interaction taken out, traps its electron, and the hybrid binds it less than that study does, and by under 0.6 eV if at all, on a structure from that study. Whatever that state's energy, the charges +1 and −1 cross 5.53 eV above the valence-band top and 1.24 eV below the conduction-band bottom, so the donor level is at least that deep. The charge of −1 may not be stable at all, since the state at a charge of 0 may lie lower.", "Counting from the valence-band top, the study from r²SCAN's energies, in the same gap, has (+1/−1) at 5.31 eV.", "At a charge of +1, it has 1 O at 0.98 Å. At a charge of −1, it has 2 Zr at 2.10 Å and 6 F at 2.11 to 2.48 Å.", "These further numbers aren't settled. A state at a charge of 0 isn't counted, since a carrier is bound less than in r²SCAN with its self-interaction taken out. If it is counted, then by HSE06's own states, at +1, 0 and −1, the metastable (+1/0) lies 0.42 eV below the conduction-band bottom.", "HSE06 often makes so wide a gap too narrow, by a few tenths of an eV or, in the widest, by over 2 eV, so levels may lie further from one edge or both than is given, and one just inside the true gap may be missed."]}, "run_times": {"this_property": ["Our DFT code, r²SCAN single point (62 atoms, 18 k-points): 38 s on 4 vCPUs (AMD EPYC).", "Our DFT code, HSE06 single point with band energies (62 atoms, 18 k-points, bands at 1 k-point): 3.6 min on 32 vCPUs (AMD EPYC).", "Our DFT code, r²SCAN single point with band energies (62 atoms, 32 k-points, bands at 4 k-points): 21 s on 16 vCPUs (AMD EPYC).", "Our DFT code, r²SCAN DFPT Γ-point phonons, permittivity and Born charges with their ground state (62 atoms, 18 k-points, further k-points of its own for the field's response): 4.3 min on 16 vCPUs (AMD EPYC).", "pydefect, finite-size charge corrections, 20 runs: 2 to 4 s each on 4 vCPUs, summing to 55 s.", "Its runs, timed or not, include those on the perfect crystal, and the semilocal search for the defect's structures."]}}